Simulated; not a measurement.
{"formula": "LaCuZn3", "space_group": "Cmcm", "property": "optical response and colour of a metal", "method": {"name": "r²SCAN", "program": "dft", "known_error": "In our tests on 21 metals, its reflectance near 633 nm missed the measured one by 4 percentage points in the median, but by 19 to 28 in copper, TiN and AuAl₂, and in an earlier test by 38 in VN."}, "notes": ["The spectrum is that of independent particles, without local fields or spin–orbit coupling. The free electrons' damping isn't calculated, but taken as 0.1 eV. The transitions between bands are smeared by 0.1 eV, and their lifetimes, which would smooth peaks and dips, are left out.", "A reflectance is a flat surface's at normal incidence, and the colour is that of its mirror reflection in daylight. They and ε are means over polarisations. The film is free-standing and has that mean ε, and the sunlight is AM1.5G. The sphere is far smaller than the wavelength, and a value for a range is a mean over photon energy.", "r²SCAN puts the filled d bands of Cu too high, so any transitions from them begin too low, in a true metal by some tenths of an eV. r²SCAN misplaces the f levels of La, so the transitions from or to them are unreliable.", "The lowest plasmon is taken as the first energy at which ε₁ rises through zero with an ε₂ under 2, or under 5 if that zero is sharp. The strongest peak of energy loss can lie far higher. Over 8 eV ε₁ often grazes zero, so the plasmon can be many eV wide, and another zero could have counted. Its energy hasn't been tested against measurement."], "structure": {"cell": {"a": 5.97, "b": 10.121, "c": 6.206}, "sites": [["La", "4c", 0, 0.2349, 0.25], ["Cu", "4c", 0, 0.6431, 0.25], ["Zn", "4c", 0, 0.884, 0.25], ["Zn", "8e", 0.2826, 0, 0]], "relaxed_in": "r²SCAN", "starting_structure": "a calculated one from the Alexandria database"}, "values": {"unscreened_plasma_energy_of_free_electrons_eV": 4.1, "least_unscreened_plasma_energy_over_polarisations_eV": 3.62, "polarisation_of_plasmon_and_onset": "along c", "lowest_plasmon_eV": 12.31, "interband_onset_eV": null, "reflectance_percent": {"450 nm": 61, "550 nm": 61, "633 nm": 65, "650 nm": 65}, "permittivity_at_633_nm": {"ε1": -9.7, "ε2": 16}, "interband_ε2": {"0.5 eV": 123, "0.75 eV": 82, "1 eV": 46, "1.25 eV": 28, "1.5 eV": 19, "2 eV": 16, "3 eV": 6.6, "5 eV": 7.2}, "plasmonic_quality_−ε1/ε2_at_633_nm": 0.59, "colour_CIELAB": {"L*": 83, "a*": 3, "b*": 1, "C*": 3}, "sunlight_absorbed_by_an_opaque_piece_percent": 31, "daylight_through_a_10_nm_film_percent": 30, "width_of_hyperbolic_range_eV": 0.0, "absorption_of_a_small_sphere_in_water_um2_per_um3": {"400 to 700 nm": 23, "700 to 1350 nm": 4.1}, "mean_interband_ε2_from_800_to_2500_nm": 54}, "ground_state": {"method": "r²SCAN", "program": "dft", "energy_above_hull_meV_per_atom": 39, "magnetic_order": "none"}, "notes_on_the_results": {"notes": ["The free electrons' plasma energy is 4.10 eV (4.0 along a, 3.6 along b and 4.6 along c). The plasmon is given for light polarised along c, where the crystal conducts best. That polarisation's ε₁ first rises through zero at 3.25 eV, but with an ε₂ of 5.6 that is too damped to count as a plasmon. The lowest zero that is sharp, or has little loss, is the plasmon at 12.31 eV.", "Up to 8 eV, the mean ε₂ of the transitions between bands has a local peak of 8.2 at 3.9 eV. For light polarised along c, the ε₂ of the transitions between bands is already over 1 at 0.3 eV, the lowest energy that is looked at, so no onset is given. A clear window, in which it stays under 1 just above the plasmon, is looked for only where the plasmon lies under 5 eV.", "At 633 nm, depending on the polarisation, it reflects 67% along a, 64% along b and 63% along c, a contrast of 4 points.", "Between 0.5 and 5 eV, a small sphere of it in water absorbs with its most prominent peak at 3.08 eV, where its cross-section for each volume is 52 μm² per μm³ and ε is −2.1 + 5.2i for the polarisation that absorbs most. By 5 eV that cross-section has risen further, to 73. The sphere's plasmon needs ε₁ near −3.5 and a small ε₂.", "From 3.26 eV to 4.00 eV, ε₁ is negative for one polarisation and positive for another. But to count as hyperbolic it has to be larger in size than ε₂ in both, and no such range is 0.05 eV wide. Within that stretch it comes nearest at 3.40 eV, where ε is −1.6 + 9.0i along a, −1.6 + 7.2i along b and 1.4 + 7.1i along c."]}, "run_times": {"this_property": ["r²SCAN single point with independent-particle optics (10 atoms, 300 k-points, 150-point k-mesh for the optics, 147 bands, k·p interpolation between the k-points): 1.7 min on 4 vCPUs (AMD EPYC)."]}}